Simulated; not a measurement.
{"formula": "Zr2RuPtSb2", "space_group": "I-42d", "property": "second-order optical susceptibility", "method": {"name": "r²SCAN perturbation theory to third order, for the electrons at low frequency with the ions held", "program": "The DFT code, with our own scripts for the figures over directions", "known_error": "In our tests on CdTe, ZnGeP₂, GaAs and ZnO, whose gaps in r²SCAN are under 1.5 eV, the largest entries were 1.2, 1.2, 1.35 and 3.2 times those measured with infrared light (ZnO's by Zu et al., arXiv:2304.14532), and a smaller entry was far rougher."}, "notes": ["The response has local fields but no excitons, and keeps r²SCAN's own gap, which is about 1.4 eV on its k-mesh, though a mesh can miss the band edges.", "d is half of χ⁽²⁾, in Voigt's notation with x, y and z along a, b and c. Symmetry, and Kleinman's at low frequency, gives the entries that aren't listed, and all change sign in the inverted crystal.", "A powder's d is Kurtz and Perry's root mean square over orientations, which ignores phase matching. The largest d is a size, without its sign.", "A direction in square brackets is a lattice vector's.", "The values leave out spin–orbit coupling.", "The remaining notes are on the crystal's structure and ground state.", "The gap in r²SCAN is typically 20 to 30% too narrow, by our tests."], "values": {"powder_d_pm_per_V": 42.5, "largest_d_with_pump_and_harmonic_polarised_alike_pm_per_V": 58.0, "light_polarised_for_that_d": "along [221]", "d_pm_per_V": {"d14": 50.2}, "refractive_indices_for_light_polarised": {"across c": 4.009, "along c": 4.006}, "miller_ratio_pm_per_V": 0.012}, "structure": {"cell": {"a": 6.347, "c": 12.655}, "sites": [["Zr", "8d", 0.2464, 0.25, 0.125], ["Ru", "4a", 0, 0, 0], ["Pt", "4b", 0, 0, 0.5], ["Sb", "8d", 0.7597, 0.25, 0.125]], "relaxed_in": "r²SCAN", "starting_structure": "a calculated one from the Open Quantum Materials Database"}, "ground_state": {"method": "r²SCAN", "program": "dft", "energy_above_hull_meV_per_atom": 0, "magnetic_order": "none"}, "notes_on_the_results": {"notes": ["Miller's ratio is the powder's d over the cube of the mean linear susceptibility. The run bounds its own numerical error at 0.14 pm/V in an entry of d."]}, "run_times": {"this_property": ["r²SCAN DFPT Raman tensors and χ⁽²⁾ with their ground state (12 atoms, 4×4×4 k-mesh, 5×5×5 k-mesh for the density and further k-points of its own for the field's response): 2.8 min on 16 vCPUs (AMD EPYC)."]}}